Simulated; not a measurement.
{"formula": "Ba(AsF6)F", "space_group": "P-1", "property": "point defect", "of": {"defect": "Pm on Ba's site"}, "method": {"name": "r²SCAN supercell at one k-point, searched from several starting structures in PBEsol, relaxed in VASP, given its energies by single points in our DFT code, corrected for its size, and set against HSE06's band edges, with the 4f electrons of Pm held in the core, as many as Pm³⁺ has", "program": "VASP 6.6.1 for the supercells' structures, with our DFT code for their energies, our DFT code for the band edges and the permittivity, and pydefect 0.10.1 for the correction", "known_error": "This sort of defect wasn't checked systematically, but donors' levels deeper than 0.1 eV were 0.4 eV from measured ones on average, and anion vacancies' 0.6 eV; any level at which the 4f shell of Pm gains or loses an electron is missing, and so is any charge that needs one; formation energies were 0.5 eV off for Schottky and Frenkel pairs, nearly all in halides, and a like calculation of neutral oxygen vacancies was 0.8 eV off. All those tests but the oxygen vacancies' had VASP's energies for the supercells, and not our DFT code's. The cells weren't relaxed again in our DFT code, which would usually change the energies only slightly."}, "notes": ["Charges from +1 to −1 were calculated, in a supercell of 90 atoms whose images lie 10.9 Å apart. There, at one mean-value k-point, away from Γ, VASP relaxed eleven defect structures with PBEsol, and then, with r²SCAN, the best at each charge that the defect held. A relaxation stops, often at its first step in the second functional, once it is predicted to gain under 4 meV more in the first or 8 meV in the second, and that gain is counted. One that runs out of steps may have up to 50 meV left. The size correction (after Kumagai and Oba) uses a static permittivity of 6.8 to 8.1 by axis.", "The 4f electrons of Pm are held in the core, so any band edge, level or trapping that they would bring is left out.", "This Pm has its usual valence at a charge of +1, so at −1 the last electrons may be trapped on the host's atoms beside it. Only the nearest neighbours are listed, so longer bonds may be left out. HSE06 often makes so wide a gap too narrow, by a few tenths of an eV or, in the widest, by over 2 eV, so levels may lie further from one edge or both than is given, and one just inside the true gap may be missed. The edges' error also passes into the formation energies of charged states, and of those with a shallow or localised carrier.", "The remaining notes are on the crystal's structure and ground state.", "The gap of a halide in r²SCAN is typically 25 to 35% too narrow, by our tests."], "structure": {"cell": {"a": 4.75, "b": 7.469, "c": 7.633, "alpha": 106.83, "beta": 102.17, "gamma": 90.23}, "sites": [["Ba", "2i", 0.1691, 0.3368, 0.2783], ["As", "2i", 0.3543, 0.1872, 0.7902], ["F", "2i", 0.0882, 0.0642, 0.846], ["F", "2i", 0.1305, 0.1816, 0.5783], ["F", "2i", 0.212, 0.3956, 0.9007], ["F", "2i", 0.2851, 0.5809, 0.5994], ["F", "2i", 0.3776, 0.6884, 0.2565], ["F", "2i", 0.4258, 0.7995, 0.9905], ["F", "2i", 0.4899, 0.977, 0.6895]], "relaxed_in": "r²SCAN", "starting_structure": "a guess, made by putting other elements into another crystal's structure, and relaxing or resizing it with learned potentials"}, "values": {"host_band_gap_eV": 6.39, "stable_charges": [1, -1], "transition_levels": [{"charges": "+1/-1", "above_valence_band_eV": 4.19, "below_conduction_band_eV": 2.19}], "formation_energy_with_fermi_level_at_valence_band_top_eV": {"+1": -2.2, "0": 2.59, "-1": 6.19}, "formation_energy_with_fermi_level_in_mid_gap_eV": 0.99, "growth_for_these_energies": {"favours_the_defect": "most", "chemical_potentials_from_elements_at_0_K_eV": {"Pm": -10.28, "Ba": -7.88}, "in_equilibrium_with": ["solid PmF₃ (structure by analogy)", "solid Ba(AsF₃)(AsF₆)₂ (structure by analogy)"]}}, "ground_state": {"method": "r²SCAN", "program": "our DFT code", "energy_above_hull_meV_per_atom": 0, "magnetic_order": "none"}, "notes_on_the_results": {"notes": ["Aligned by the mean electrostatic potential, HSE06's valence-band top lies 0.99 eV below r²SCAN's, and its conduction-band bottom 0.62 eV above r²SCAN's, whose gap is 4.77 eV with the supercell's settings. Unless it is said below, a deep level stays put while those edges move, so its depth changes by that edge's shift.", "The formation energies and levels are from single points in our DFT code with r²SCAN, at the same k-point, on the structures that VASP relaxed: the perfect cell's and the defect's at charges of +1, 0 and −1. The elements' energies are our DFT code's too, as the chemical potentials are. The structures, the spins and the orbitals that decide which states count are VASP's. So are r²SCAN's own gap and band edges above. Our DFT code holds the 4f electrons of Pm in the core too, with an f projector that was set by agreement with VASP.", "The level (+1/−1) takes more than one electron at once (negative U), and there the charge 0 lies 0.60 eV higher.", "At a charge of +1, it has 8 F at 2.20 to 2.74 Å, where Ba had 10 F at 2.54 to 3.09 Å (of which 2 F are now 3.47 Å away), and lies 0.4 Å off the site. At a charge of −1, it has 7 F at 2.23 to 2.78 Å, where Ba had 10 F at 2.54 to 3.09 Å (of which 5 F are now 3.25 to 4.07 Å away), and lies 1.0 Å off the site, and one F atom has moved 0.8 Å towards the defect's site.", "F₂ is taken as no richer than at 1000 K and 1 bar, and all else is at 0 K. With the Fermi level less than 2.20 eV above the valence-band top, or less than 0.20 eV below the conduction-band bottom, its energy is below zero, so it would form until it had pushed the Fermi level back."]}, "run_times": {"this_property": ["Our DFT code, r²SCAN single point (18 atoms, 45 k-points): 18 s on 4 vCPUs (AMD EPYC).", "Our DFT code, HSE06 single point with band energies (18 atoms, 24 k-points, bands at 3 k-points): 83 s on 16 vCPUs (AMD EPYC).", "Our DFT code, r²SCAN single point with band energies (18 atoms, 72 k-points, bands at 4 k-points): 8 s on 16 vCPUs (AMD EPYC).", "Our DFT code, r²SCAN DFPT Γ-point phonons, permittivity and Born charges with their ground state (18 atoms, 45 k-points, further k-points of its own for the field's response): 59 s on 16 vCPUs (AMD EPYC).", "pydefect, finite-size charge corrections, 10 runs: 2 to 3 s each on 4 vCPUs, summing to 25 s.", "Our DFT code, r²SCAN single point, 3 runs (90 atoms, 1 k-point): from 10 s (charged cell) to 18 s (spin-polarised) on 16 vCPUs (Intel Xeon), summing to 39 s.", "Our DFT code, r²SCAN single point (90 atoms, 1 k-point): 22 s on 4 vCPUs (Intel Xeon).", "Its runs, timed or not, include those on the perfect crystal, and any on an element, but not those behind its hull of competing phases."]}}